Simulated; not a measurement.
{"formula": "Ca2Zr3O8", "space_group": "C2/m", "property": "point defect", "of": {"defect": "N on O's site", "site": ["O", "4i", 0.1017, 0, 0.4138]}, "method": {"name": "r²SCAN supercell at one k-point, searched from several starting structures in PBEsol, relaxed in VASP, given its energies by single points in our DFT code, corrected for its size, and set against HSE06's band edges", "program": "VASP 6.6.1 for the supercells' structures, with our DFT code for their energies, our DFT code for the band edges and the permittivity, and pydefect 0.10.1 for the correction", "known_error": "Twenty-four acceptors' levels were 0.26 eV from measured ones on average, and mostly too deep; formation energies were 0.5 eV off for Schottky and Frenkel pairs, nearly all in halides, and a like calculation of neutral oxygen vacancies was 0.8 eV off. All those tests but the oxygen vacancies' had VASP's energies for the supercells, and not our DFT code's. The cells weren't relaxed again in our DFT code, which would usually change the energies only slightly. A capture's relaxation and emission peak are more sensitive to that."}, "notes": ["The remaining notes are on the crystal's structure and ground state.", "The gap in r²SCAN is typically 20 to 30% too narrow, by our tests."], "caution": "Some of these results are doubtful; see the notes after them.", "structure": {"cell": {"a": 11.301, "b": 6.514, "c": 5.422, "beta": 111.2}, "sites": [["Ca", "4i", 0.2799, 0, 0.849], ["Zr", "2a", 0, 0, 0], ["Zr", "4h", 0, 0.2639, 0.5], ["O", "4i", 0.1017, 0, 0.4138], ["O", "4i", 0.3968, 0, 0.5687], ["O", "8j", 0.1109, 0.2185, 0.8974]], "relaxed_in": "r²SCAN", "starting_structure": "a calculated one from the Open Quantum Materials Database"}, "values": {"host_band_gap_eV": 5.39, "stable_charges": null, "transition_levels": [{"charges": "+3/+2", "above_valence_band_eV": null, "below_conduction_band_eV": null}, {"charges": "+2/+1", "above_valence_band_eV": 1.03, "below_conduction_band_eV": 4.37}, {"charges": "+1/0", "above_valence_band_eV": null, "below_conduction_band_eV": null}, {"charges": "0/-1", "above_valence_band_eV": 2.06, "below_conduction_band_eV": 3.33}], "formation_energy_with_fermi_level_at_valence_band_top_eV": {"+3": null, "+2": -0.02, "+1": null, "0": 2.3, "-1": 4.37}, "formation_energy_with_fermi_level_in_mid_gap_eV": 1.67, "growth_for_these_energies": {"favours_the_defect": "most", "chemical_potentials_from_elements_at_0_K_eV": {"N": -1.03, "O": -4.17}, "in_equilibrium_with": ["the phases into which the crystal would decompose, in its place", "N₂ gas at 1000 K and 1 bar", "solid Ca₂Zr₇O₁₆ (structure by analogy)", "solid CaZrO₃ from the Materials Project", "solid Zr₂ON₂ from the Materials Project"]}, "unpaired_electrons": {"+3": null, "+2": 1, "+1": null, "0": 1, "-1": 0}, "capture_of_a_carrier": {"charge_before": 0, "captures": "electron", "zero_phonon_line_eV": 3.33, "relaxation_energy_eV": null, "mean_phonon_energy_meV": null, "huang_rhys_factor": null, "classical_barrier_to_nonradiative_capture_eV": null, "emission_peak_if_radiative_eV": null, "emission_width_at_300_K_eV": null}}, "ground_state": {"method": "r²SCAN", "program": "our DFT code", "energy_above_hull_meV_per_atom": 59, "magnetic_order": "none"}, "notes_on_the_results": {"notes": ["Charges from +3 to −1 were calculated, in a supercell of 65 atoms whose images lie 9.7 Å apart. There, at one mean-value k-point, away from Γ, VASP relaxed 23 defect structures with PBEsol, and then, with r²SCAN, the best at each charge that the defect held. A relaxation stops, often at its first step in the second functional, once it is predicted to gain under 4 meV more in the first or 8 meV in the second, and that gain is counted. One that runs out of steps may have up to 50 meV left. The size correction (after Kumagai and Oba) uses a static permittivity of 10.7 to 19.2 by axis. Of three sites it is on the one that is lowest at a charge of −1, by 0.29 and 0.35 eV in PBEsol. Its other charges were started only there, and on another site its levels may differ.", "Aligned by the mean electrostatic potential, HSE06's valence-band top lies 0.72 eV below r²SCAN's, and its conduction-band bottom 0.36 eV above r²SCAN's, whose gap is 4.32 eV with the supercell's settings. Unless it is said below, a deep level stays put while those edges move, so its depth changes by that edge's shift.", "The formation energies and levels are from single points in our DFT code with r²SCAN, at the same k-point, on the structures that VASP relaxed: the perfect cell's and the defect's at charges of +3, +2, +1, 0 and −1. The elements' energies are our DFT code's too, as the chemical potentials are. The structures, the spins, the orbitals that decide which states count and the relaxation that follows a capture are VASP's. So are r²SCAN's own gap and band edges above, and the energy by which the perfect crystal traps a carrier, which therefore compares only roughly with the energies here.", "At a charge of −1, it has 3 Zr at 2.06 to 2.14 Å and 1 Ca at 2.47 Å, where O had 3 Zr at 2.12 to 2.21 Å and 1 Ca at 2.49 Å. At a charge of 0, with one unpaired electron and 74% of the atoms' spin on one N, it has 3 Zr at 2.20 to 2.27 Å and 1 Ca at 2.50 Å, where O had 3 Zr at 2.12 to 2.21 Å and 1 Ca at 2.49 Å. At a charge of +1, with two unpaired electrons and 71% of the atoms' spin on one N, it has 3 Zr at 2.33 to 2.42 Å, 1 Ca at 2.54 Å and 2 O at 2.80 Å, where O had 3 Zr at 2.12 to 2.21 Å, 1 Ca at 2.49 Å and 2 O at 2.78 Å. At a charge of +2, with one unpaired electron and 62% of the atoms' spin on one N, it has 1 O at 1.43 Å and 2 Zr at 2.17 Å, where O had 3 Zr at 2.12 to 2.21 Å and 1 Ca at 2.49 Å (of which 1 Ca is now 2.81 Å away and 1 Zr is now 2.46 Å away), and lies 0.8 Å off the site. At a charge of +3, it has 1 O at 1.32 Å and 2 Zr at 2.13 Å, where O had 3 Zr at 2.12 to 2.21 Å and 1 Ca at 2.49 Å (of which 1 Ca is now 3.20 Å away and 1 Zr is now 2.79 Å away), and lies 1.4 Å off the site.", "These energies put the crystal 59 meV per atom above its competing phases of other formulas, so it is taken as level with them, which narrows the chemical potentials' range or fixes them.", "At a charge of 0 the defect can capture an electron from the conduction-band bottom, which frees 3.33 eV. The energy that the atoms then give to phonons is too sensitive to the small forces that were left on the initial structure, so it isn't given, and nor is what follows from it. Any error in HSE06's gap passes into these energies. The electron is taken from its band's edge, though by this method it first traps itself in this crystal, by 0.31 eV, which would lower the zero-phonon line by as much.", "N₂ and O₂ are taken as no richer than at 1000 K and 1 bar, and all else is at 0 K. With the Fermi level near enough to the valence-band top, or less than 1.02 eV below the conduction-band bottom, its energy is below zero, so it would form until it had pushed the Fermi level back. No growth is in equilibrium with so unstable a crystal. Its own atoms' chemical potentials are on average 0.06 eV higher than those that are used, and one element's may be many times that, which would shift the formation energies, but not the levels.", "By this method, the last hole at a charge of +3 is bound hardly more deeply, if at all, than one that traps itself in the perfect crystal, which gains 0.78 eV with its self-interaction avoided. So it may belong or pass to the host, and that charge may not be stable. Each charge's spin was chosen at a k-point that splits degenerate levels, and in PBEsol unless another came close there, so a higher one may be the true one. Only the nearest neighbours are listed, so longer bonds may be left out. HSE06 often makes so wide a gap too narrow, by a few tenths of an eV or, in the widest, by over 2 eV, so levels may lie further from one edge or both than is given, and one just inside the true gap may be missed. The edges' error also passes into the formation energies of charged states, and of those with a shallow or localised carrier.", "With two or more holes, this defect may have a lower structure than the search found, since the atoms around it can then bond or move in more ways than were tried. So the values that this is likeliest to change aren't given, and the others are for the structures that were found.", "The remaining notes are on the crystal's structure and ground state.", "Learned potentials relaxed some other structures of this formula and put them higher, and DFT didn't calculate them, so one may still be lower."]}, "run_times": {"this_property": ["Our DFT code, r²SCAN single point, 7 runs: from 6 s (13 atoms, 60 k-points) to 1.8 min (65 atoms, 1 k-point, spin-polarised, charged cell) on 4 vCPUs (Intel Xeon), summing to 3.7 min.", "Our DFT code, HSE06 single point with band energies (13 atoms, 30 k-points, bands at 6 k-points): 40 s on 16 vCPUs (AMD EPYC).", "Our DFT code, r²SCAN single point with band energies (13 atoms, 135 k-points, bands at 4 k-points): 13 s on 4 vCPUs (Intel Xeon 6975P-C).", "Our DFT code, r²SCAN DFPT Γ-point phonons, permittivity and Born charges with their ground state (13 atoms, 60 k-points, further k-points of its own for the field's response): 16 s on 16 vCPUs (AMD EPYC).", "pydefect, finite-size charge corrections, 27 runs: 2 to 3 s each on 4 vCPUs (AMD EPYC), summing to 71 s.", "Its runs, timed or not, include those on the perfect crystal, and any on an element, but not those behind its hull of competing phases."]}}